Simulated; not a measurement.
{"formula": "Ba8AgN2", "space_group": "C2/m", "property": "surface energy and work function", "of": {"face": "(0 0 1)", "termination": "half a plane of Ag, with 3 Ba at 1.86 Å beneath it as cut"}, "method": {"name": "r²SCAN+rVV10 on a slab", "program": "dft", "known_error": "In our r²SCAN tests on four faces of Fe and Ni, work functions were 0.25 to 1.0 eV too low, and Fe's mean surface energy matched measurement; other magnets' are untested."}, "notes": ["The slab was started in the crystal's magnetic order, and no other was tried at the face.", "The surface stress is rough: in our test on one face of a metal, it went from 0.8 to 1.9 N/m with the mesh and the thickness.", "Layers, chains or molecules can stay where the learned potential left them, with forces under the limit, so the outer atoms' moves are unsure.", "The cut leaves half of one plane on each side, and a face that ends in a whole plane can have very different values.", "The cut breaks 3.8 Ba–Ag (3.29 to 3.41 Å) bonds per nm², for the two new faces together.", "The slab is bare and stoichiometric. A learned potential (PET-OMat) chose its cut and starting positions, from which r²SCAN+rVV10 relaxed it. A reconstruction may have been missed, and no other thickness was tried.", "The remaining notes are on the crystal's structure and ground state.", "r²SCAN+rVV10 can give a metal moments that are too large, or that the real one lacks, and can choose the wrong order."], "caution": "The crystal's structure or ground state is in some doubt; see the notes after the results.", "structure": {"cell": {"a": 14.5, "b": 10.766, "c": 7.378, "beta": 91.26}, "sites": [["Ba", "4i", 0.18, 0, 0.306], ["Ba", "4i", 0.3609, 0, 0.7458], ["Ba", "8j", 0.1191, 0.1921, 0.7493], ["Ag", "2a", 0, 0, 0], ["N", "4i", 0.1979, 0, 0.6427]], "relaxed_in": "r²SCAN+rVV10", "starting_structure": "a calculated one from the Alexandria database", "slab": {"atoms": 44, "thickness_A": 14.8, "surface_cell": {"a": 9.03, "b": 17.7, "gamma": 77.6}}}, "values": {"surface_energy_J_per_m2": 0.32, "work_function_eV": 2.52, "tensile_surface_stress_averaged_over_directions_N_per_m": 0.0, "outer_atoms_move_out_from_slab_middle_A": {"Ag": 0.18}}, "ground_state": {"method": "r²SCAN+rVV10", "program": "dft", "energy_above_hull_meV_per_atom": 56, "magnetic_order": "ferromagnetic", "kind_of_order_is_decided_in_this_method": false}, "notes_on_the_results": {"notes": ["Another cut of this face gives 0.33 J/m², as the mean of its two sides.", "The remaining notes are on the crystal's structure and ground state.", "The crystal's relaxation moved far from the starting structure.", "The magnetic order is undecided, since no order with opposed spins was tried."]}, "run_times": {"this_property": ["The learned potential PET-OMat, first guess at the structure, which DFT may not use (11 atoms): 8 s on 4 vCPUs (AMD EPYC).", "The learned potential PET-OMat, screening and relaxations of candidate slabs, 3 runs (at most 96 atoms): from 41 s (1 face) to 4.8 min (14 faces) on 16 vCPUs, summing to 6.4 min.", "r²SCAN+rVV10 relaxation in a fixed cell, 4 runs (spin-polarised, cell with vacuum): from 6.6 min (22 atoms, 16 k-points, 6 steps) to 29 min (44 atoms, 12 k-points, 9 steps) on 16 vCPUs (Intel Xeon), summing to 58 min.", "r²SCAN+rVV10 single point, 8 runs (spin-polarised): from 80 s (11 atoms, 324 k-points) to 24 min (44 atoms, 24 k-points, cell with vacuum) on 16 vCPUs, summing to 81 min.", "Together these used 39 vCPU-hours.", "These runs were for 4 cuts of its faces together."]}}